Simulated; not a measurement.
{"formula": "C10H9ClN4S", "space_group": "P-1", "property": "band gap under pressure", "method": {"name": "r²SCAN+rVV10, from cells of slightly less and more volume with the shape and atoms relaxed, at 0 K", "program": "dft", "known_error": "In our tests of r²SCAN on nine mostly stiff crystals without moments, the gap's dE/d ln V was on average 1.0 eV from the measured one and its dE/dP 7 meV per GPa, though a soft crystal's error per GPa can be many times that."}, "notes": ["The remaining notes are on the crystal's structure and ground state.", "In a crystal of molecules, the gap in r²SCAN+rVV10 was typically 35 to 45% narrower than by G₀W₀ in our tests."], "caution": "Some of these results are doubtful; see the notes after them.", "values": {"gap_slope_with_pressure_meV_per_GPa": null, "gap_slope_with_log_volume_eV": null, "least_direct_gap_slope_with_log_volume_eV": null, "hydrostatic_bulk_modulus_GPa": null}, "structure": {"cell": {"a": 7.018, "b": 7.114, "c": 11.685, "alpha": 91.21, "beta": 94.81, "gamma": 110.29}, "sites": [["C", "2i", 0.0472, 0.2158, 0.3985], ["C", "2i", 0.0795, 0.172, 0.8143], ["C", "2i", 0.1083, 0.6944, 0.6334], ["C", "2i", 0.1859, 0.237, 0.928], ["C", "2i", 0.2, 0.4249, 0.9738], ["C", "2i", 0.2253, 0.0104, 0.3829], ["C", "2i", 0.2723, 0.1187, 0.9936], ["C", "2i", 0.2954, 0.4945, 0.083], ["C", "2i", 0.3722, 0.1882, 0.1015], ["C", "2i", 0.3819, 0.3755, 0.1453], ["H", "2i", 0.0273, 0.278, 0.7672], ["H", "2i", 0.082, 0.6268, 0.7163], ["H", "2i", 0.1045, 0.5805, 0.569], ["H", "2i", 0.1351, 0.5178, 0.9229], ["H", "2i", 0.2606, 0.8098, 0.6434], ["H", "2i", 0.2603, 0.9722, 0.9586], ["H", "2i", 0.3056, 0.6396, 0.1193], ["H", "2i", 0.4066, 0.1409, 0.5365], ["H", "2i", 0.439, 0.0978, 0.1531], ["N", "2i", 0.0456, 0.993, 0.7735], ["N", "2i", 0.0671, 0.0631, 0.3313], ["N", "2i", 0.1781, 0.2589, 0.4896], ["N", "2i", 0.2852, 0.1327, 0.4781], ["S", "2i", 0.3253, 0.841, 0.339], ["Cl", "2i", 0.4907, 0.5362, 0.7201]], "relaxed_in": "r²SCAN+rVV10", "starting_structure": "a measured one from the Crystallography Open Database"}, "ground_state": {"method": "r²SCAN+rVV10", "program": "dft", "energy_above_hull_meV_per_atom": 306, "band_gap_eV": 2.25, "magnetic_order": "none"}, "notes_on_the_results": {"notes": ["Under pressure the structure rearranges, with atoms moving by up to 0.16 Å, so the numbers that follow may be far off, and don't count as results. With 2% less and more volume (steps of 0.02 in ln V), and the shape and atoms relaxed, the pressure changes by +0.22 and −0.17 GPa, which is a bulk modulus of 9.6 GPa. Each 1% of volume changes a by −0.07%, b by 0.64% and c by 0.39%, and the angles too. The r²SCAN+rVV10 gap changes by −16 meV when squeezed and by +9 meV when stretched, so dE/d ln V is 0.63 eV and dE/dP is −65.6 meV per GPa. The least direct gap changes by −6 meV when squeezed and by +2 meV when stretched, so its dE/d ln V is 0.21 eV and its dE/dP is −21.7 meV per GPa."]}, "run_times": {"this_property": ["r²SCAN+rVV10 relaxation in a fixed cell, 11 runs (50 atoms, 80 k-points): from 52 s (1 step) to 3.5 min (10 steps) on 16 vCPUs (Intel Xeon), summing to 24 min.", "r²SCAN+rVV10 single point with band energies, 3 runs (50 atoms, 18 k-points, bands at 64 k-points): 18 to 27 s each on 16 vCPUs (Intel Xeon), summing to 72 s.", "Together these used 6.7 vCPU-hours."]}}